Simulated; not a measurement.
{"formula": "SrYAg", "space_group": "I4mm", "property": "Bader charges", "method": {"name": "r²SCAN, with Bader's analysis of the density", "program": "our DFT code", "known_error": "In our tests on over 100 crystals, our DFT code's and VASP's mean charges of an element differed by 0.01 e in the median, and by about 0.3 e at most, in perchlorates, where our DFT code's match a calculation with all the electrons."}, "notes": ["A Bader charge is not an oxidation state: in a salt it's usually smaller, and in an alloy it also counts how the atoms share the space.", "Our own script averages the atoms' charges, and gives any maximum of the density on a bond between two like atoms of a non-metal or metalloid to those atoms.", "Electrons between the atoms, as in an electride, count as an atom's unless the density has a maximum there."], "structure": {"cell": {"a": 3.759, "c": 13.578}, "sites": [["Sr", "2a", 0, 0, 0], ["Y", "2a", 0, 0, 0.2706], ["Ag", "2a", 0, 0, 0.6613]], "relaxed_in": "r²SCAN", "starting_structure": "a calculated one from the Alexandria database"}, "values": {"mean_charges_e": {"Sr": 1.13, "Y": 0.74, "Ag": -1.87}, "mean_basin_volumes_Å3": {"Sr": 24.5, "Y": 32.4, "Ag": 39.1}}, "ground_state": {"method": "r²SCAN", "program": "our DFT code", "energy_above_hull_meV_per_atom": 101, "magnetic_order": "none"}, "run_times": {"this_property": ["Our DFT code, r²SCAN single point with Bader charges (3 atoms, 2,352 k-points): 16 s on 4 vCPUs (Intel Xeon)."]}}